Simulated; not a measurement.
{"series": "Capture at the levels of Be_Ga–In_Ga in β-Ga₂O₃", "what_changes": "the charge", "about": "These values are gathered from the members' own records, and the series may have further members that aren't given here. A pair of members is compared in the methods that have both. The methods disagree on it if two put it in opposite orders, each by more than any stated margin, and it's otherwise too close to tell if one is within that margin. Signs are counted likewise. A percentage is null where the mean size is within the margin. Agreement between methods doesn't show that they're right.", "quantities": [{"quantity": "the level above the valence band, in eV", "methods_and_checks": ["DFT, in supercells of 120 to 224 sites, with the screened hybrid HSE06, r²SCAN with 1/ε∞ of exact exchange (DD-r²SCAN), the middle-range hybrid HISS and plain r²SCAN. Each has its own band edges and its own curves, along the line between the two charges' minima. A small v is a vacancy. HSE06's levels passed their lab check, missing 55 measured ones, mostly in Si, Ge and GaN, by 0.13 eV on average (10% of the gap), while HISS's and r²SCAN's failed it. HSE06's differences within a host missed by 0.14 eV, nearly their own mean size, its only three in oxides were about 0.4 eV too shallow, and no gate oxide or silicon nitride was checked."], "members": [{"member": "(+1/0)", "note": "It lies on site 1 of Ga's 2 kinds (4 O at a mean 1.84 Å in the crystal) and site 2 of Ga's 2 kinds (6 O at a mean 2.00 Å in the crystal). Its own record has further notes. It's outside the gap in r²SCAN.", "HSE06": 0.57, "DD-r²SCAN": 1.33, "HISS": 1.13, "r²SCAN": -0.08}, {"member": "(0/-1)", "note": "It lies on site 1 of Ga's 2 kinds (4 O at a mean 1.84 Å in the crystal) and site 2 of Ga's 2 kinds (6 O at a mean 2.00 Å in the crystal). Its own record has further notes.", "HSE06": 1.17, "DD-r²SCAN": 1.98, "HISS": 1.82, "r²SCAN": 0.42}], "agreement": {"margin": 0.03, "all methods": {"on_each_pair's_order": {"disagree": 0}}, "DD-r²SCAN against HSE06": {"on_each_member's_sign": {"agree": 2, "disagree": 0}, "on_each_pair's_order": {"disagree": 0}, "mean_difference": 0.785, "mean_absolute_difference_as_percent_of_the_mean_size": 90.2, "mean_absolute_difference_in_changes_between_members_as_percent_of_their_mean_size": 8.3}, "HISS against HSE06": {"on_each_member's_sign": {"agree": 2, "disagree": 0}, "on_each_pair's_order": {"disagree": 0}, "mean_difference": 0.605, "mean_absolute_difference_as_percent_of_the_mean_size": 69.5, "mean_absolute_difference_in_changes_between_members_as_percent_of_their_mean_size": 15.0}, "r²SCAN against HSE06": {"on_each_pair's_order": {"disagree": 0}, "mean_difference": -0.7, "mean_absolute_difference_as_percent_of_the_mean_size": 80.5, "mean_absolute_difference_in_changes_between_members_as_percent_of_their_mean_size": 16.7}}}, {"quantity": "the mean of the two charges' relaxation energies, in eV", "methods_and_checks": ["DFT, in supercells of 120 to 224 sites, with the screened hybrid HSE06, r²SCAN with 1/ε∞ of exact exchange (DD-r²SCAN), the middle-range hybrid HISS and plain r²SCAN. Each has its own band edges and its own curves, along the line between the two charges' minima. A small v is a vacancy. These missed their lab check: 20 in HSE06, mostly in GaN, were too large by 0.17 eV on average (53% of their mean), as an offset and not a factor, though changes within a host were good to 28%."], "members": [{"member": "(+1/0)", "note": "It lies on site 1 of Ga's 2 kinds (4 O at a mean 1.84 Å in the crystal) and site 2 of Ga's 2 kinds (6 O at a mean 2.00 Å in the crystal). Its own record has further notes. HSE06's and r²SCAN's rest on an extended curve.", "HSE06": 1.11, "HISS": 1.46}, {"member": "(0/-1)", "note": "It lies on site 1 of Ga's 2 kinds (4 O at a mean 1.84 Å in the crystal) and site 2 of Ga's 2 kinds (6 O at a mean 2.00 Å in the crystal). Its own record has further notes. r²SCAN's rests on an extended curve.", "HSE06": 1.26, "DD-r²SCAN": 1.5, "HISS": 1.59, "r²SCAN": 0.81}]}, {"quantity": "the classical barrier to capturing an electron, in eV, where the level is in the gap and the curves give one under 2.5", "methods_and_checks": ["DFT, in supercells of 120 to 224 sites, with the screened hybrid HSE06, r²SCAN with 1/ε∞ of exact exchange (DD-r²SCAN), the middle-range hybrid HISS and plain r²SCAN. Each has its own band edges and its own curves, along the line between the two charges' minima. A small v is a vacancy. These missed their lab check: half of 16 in HSE06 were 0.12 to 2.3 eV where the measured activation energy is under 0.09, so a high one doesn't show that the real capture is slow."], "members": [{"member": "(+1/0)", "note": "It lies on site 1 of Ga's 2 kinds (4 O at a mean 1.84 Å in the crystal) and site 2 of Ga's 2 kinds (6 O at a mean 2.00 Å in the crystal). Its own record has further notes. HSE06's is not found, as too few points count. DD-r²SCAN's and HISS's rest on an extended curve. In HSE06 the carrier moves to other atoms on the way to the conduction band, and the curves follow it."}, {"member": "(0/-1)", "note": "It lies on site 1 of Ga's 2 kinds (4 O at a mean 1.84 Å in the crystal) and site 2 of Ga's 2 kinds (6 O at a mean 2.00 Å in the crystal). Its own record has further notes."}]}, {"quantity": "the classical barrier to capturing a hole, in eV, where the level is in the gap and the curves give one under 2.5", "methods_and_checks": ["DFT, in supercells of 120 to 224 sites, with the screened hybrid HSE06, r²SCAN with 1/ε∞ of exact exchange (DD-r²SCAN), the middle-range hybrid HISS and plain r²SCAN. Each has its own band edges and its own curves, along the line between the two charges' minima. A small v is a vacancy. These missed their lab check: half of 16 in HSE06 were 0.12 to 2.3 eV where the measured activation energy is under 0.09, so a high one doesn't show that the real capture is slow."], "members": [{"member": "(+1/0)", "note": "It lies on site 1 of Ga's 2 kinds (4 O at a mean 1.84 Å in the crystal) and site 2 of Ga's 2 kinds (6 O at a mean 2.00 Å in the crystal). Its own record has further notes. HSE06's rests on an extended curve.", "HSE06": 0.06, "DD-r²SCAN": 0.0, "HISS": 0.02}, {"member": "(0/-1)", "note": "It lies on site 1 of Ga's 2 kinds (4 O at a mean 1.84 Å in the crystal) and site 2 of Ga's 2 kinds (6 O at a mean 2.00 Å in the crystal). Its own record has further notes. HSE06's, DD-r²SCAN's, HISS's and r²SCAN's rest on an extended curve.", "HSE06": 0.0, "DD-r²SCAN": 0.08, "HISS": 0.01, "r²SCAN": 0.02}], "agreement": {"margin": 0.03, "all methods": {"on_each_member's_sign": {"agree": 0, "disagree": 0, "too_close_to_tell": 2}, "on_each_pair's_order": {"agree": 0}}, "DD-r²SCAN against HSE06": {"on_each_member's_sign": {"agree": 0, "disagree": 0, "too_close_to_tell": 2}, "on_each_pair's_order": {"agree": 0}, "mean_difference": 0.01, "mean_absolute_difference_as_percent_of_the_mean_size": null, "mean_absolute_difference_in_changes_between_members_as_percent_of_their_mean_size": 233.3}, "HISS against HSE06": {"on_each_member's_sign": {"agree": 0, "disagree": 0, "too_close_to_tell": 2}, "on_each_pair's_order": {"agree": 0, "disagree": 0}, "mean_difference": -0.015, "mean_absolute_difference_as_percent_of_the_mean_size": null, "mean_absolute_difference_in_changes_between_members_as_percent_of_their_mean_size": 83.3}}}]}